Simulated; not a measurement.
{"formula": "C18H10Cl2N2O4", "space_group": "P2_1/c", "property": "band gap", "method": {"name": "HSE06, without phonons or spin–orbit coupling, but for the values that name the coupling", "program": "dft", "known_error": ""}, "notes": ["Coordinates of k are in the reciprocal axes of the conventional cell."], "values": {"band_gap_eV": 1.79, "gap_type": "direct", "valence_top_at": "zone-boundary point k = (0.5, 0, −0.5)", "conduction_bottom_at": "zone-boundary point k = (0.5, 0, −0.5)", "least_direct_gap_eV": 1.79, "band_gap_with_spin_orbit_eV": 1.79}, "structure": {"cell": {"a": 12.197, "b": 3.72, "c": 17.51, "beta": 114.03}, "sites": [["C", "4e", 0.0104, 0.1621, 0.4338], ["C", "4e", 0.0149, 0.1682, 0.8626], ["C", "4e", 0.0868, 0.6466, 0.7096], ["C", "4e", 0.1028, 0.5244, 0.0708], ["C", "4e", 0.1972, 0.7105, 0.2147], ["C", "4e", 0.2059, 0.553, 0.147], ["C", "4e", 0.3902, 0.1835, 0.9466], ["C", "4e", 0.4076, 0.0218, 0.0301], ["C", "4e", 0.4874, 0.1446, 0.9205], ["H", "4e", 0.0844, 0.5185, 0.7644], ["H", "4e", 0.1004, 0.0631, 0.8674], ["H", "4e", 0.2447, 0.1872, 0.0176], ["H", "4e", 0.2752, 0.7685, 0.7733], ["H", "4e", 0.2901, 0.0541, 0.6503], ["O", "4e", 0.2958, 0.1589, 0.4067], ["O", "4e", 0.3201, 0.0458, 0.0539], ["N", "4e", 0.1104, 0.1334, 0.5042], ["Cl", "4e", 0.4694, 0.1862, 0.3248]], "relaxed_in": "r²SCAN+rVV10", "starting_structure": "a measured one from the Crystallography Open Database"}, "ground_state": {"method": "r²SCAN+rVV10", "program": "dft", "energy_above_hull_meV_per_atom": 317, "band_gap_eV": 1.23, "magnetic_order": "none"}, "notes_on_the_results": {"notes": ["The conduction bands are as low at the zone-boundary point k = (0.5, 0, 0), to within 0.01 eV.", "Spin–orbit coupling doesn't change the gap in r²SCAN on this structure, and so is taken not to change HSE06's.", "The remaining notes are on the crystal's structure and ground state.", "Its volume ends 6% smaller than in the measured structure from which it began. The calculation leaves out thermal and zero-point expansion."]}, "run_times": {"this_property": ["HSE06 single point with band energies (72 atoms, 21 k-points, bands at 7 k-points): 50 s on 32 vCPUs (Intel Xeon).", "r²SCAN single point, 2 runs (72 atoms): 9 s (18 k-points) and 15 s (60 k-points) on 16 vCPUs.", "r²SCAN single point with band energies, 2 runs (72 atoms, 18 k-points): 18 s (bands at 34 k-points) and 26 s (bands at 39 k-points) on 16 vCPUs (AMD EPYC).", "r²SCAN+SOC single point with band energies (72 atoms, 18 k-points, with a search for the band edges over many further k-points): 86 s on 16 vCPUs (Intel Xeon).", "Together these used 68 vCPU-minutes.", "Of these, the runs added for a study of the band edges with spin–orbit coupling (methods run: r²SCAN, r²SCAN+SOC) used 41 vCPU-minutes.", "A calculation may also rest on runs that weren't added for it."]}}